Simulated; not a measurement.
{"formula": "LiGeF3", "space_group": "R-3", "property": "band gap", "method": {"name": "HSE06, without phonons or spin–orbit coupling, but for the values that name the coupling", "program": "dft"}, "notes": ["HSE06's band edges were sought on its k-mesh, at points where the ground state's bands lie at or near their edges, and where its own levels pointed to a narrower gap. So a place that symmetry doesn't fix is usually taken from those bands, and is only rough.", "Coordinates of k are in the reciprocal axes of the conventional cell."], "values": {"band_gap_eV": 4.5, "gap_type": "indirect", "valence_top_at": "Γ", "conduction_bottom_at": "near k = (0.33, 0.33, 0.55)", "least_direct_gap_eV": 5.53, "least_direct_gap_at": "near k = (0.28, 0.26, 0.68)", "band_gap_with_spin_orbit_eV": 4.49}, "structure": {"cell": {"a": 4.804, "c": 20.384}, "sites": [["Li", "6c", 0, 0, 0.167], ["Ge", "6c", 0, 0, 0.3934], ["F", "18f", 0.0014, 0.3213, 0.5557]], "relaxed_in": "r²SCAN+rVV10", "starting_structure": "a calculated one from the Alexandria database"}, "ground_state": {"method": "r²SCAN+rVV10", "program": "dft", "energy_above_hull_meV_per_atom": 66, "band_gap_eV": 3.73, "magnetic_order": "none"}, "notes_on_the_results": {"notes": ["The gap with spin–orbit coupling is HSE06's, less the 0.01 eV that the coupling takes from the gap in r²SCAN on this structure."], "on_the_method": {"known_error": "In our tests on ten ionic halides to which it gave 4 to 6 eV, HSE06 was 1.1 to 2.6 eV narrower than the measured band gap."}}, "run_times": {"this_property": ["HSE06 single point with band energies (10 atoms, 49 k-points, bands at 3 k-points): 13 s on 16 vCPUs (Intel Xeon).", "r²SCAN single point, 2 runs (10 atoms): 5 s (81 k-points) and 8 s (320 k-points) on 4 vCPUs (Intel Xeon).", "r²SCAN single point with band energies, 3 runs (10 atoms, 81 k-points): from 7 s (bands at 19 k-points) to 12 s (bands at 41 k-points) on 4 vCPUs (Intel Xeon), summing to 27 s.", "r²SCAN+SOC single point with band energies (10 atoms, 81 k-points, with a search for the band edges over many further k-points): 7 s on 16 vCPUs (AMD EPYC).", "Together these used 8.0 vCPU-minutes.", "Of these, the runs added for a study of the band edges with spin–orbit coupling (methods run: r²SCAN, r²SCAN+SOC) used 4.5 vCPU-minutes.", "A calculation may also rest on runs that weren't added for it."]}}